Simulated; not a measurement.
{"formula": "CaFe4(PO4)4", "space_group": "P-1", "property": "band gap", "method": {"name": "HSE06, without phonons or spin–orbit coupling", "program": "dft", "known_error": "In our tests on 44 magnetic insulators of 3d metals, HSE06 missed the measured gap, mostly an edge of absorption, by 0.7 eV on average, and was usually too wide."}, "notes": ["Whether the gap is direct is judged in the zone of the magnetic cell, which is twice as large as the crystal's primitive cell and folds its bands.", "The remaining notes are on the crystal's structure and ground state.", "r²SCAN+U can choose the wrong magnetic order, or give one to a crystal that really has none."], "values": {"band_gap_eV": 1.69, "gap_type": "indirect, but nearly direct", "least_direct_gap_eV": 1.7, "sizes_of_the_largest_moments_within_atomic_spheres_μB": {"Fe": 3.93, "O": 0.13}}, "structure": {"cell": {"a": 5.398, "b": 7.743, "c": 8.493, "alpha": 81.75, "beta": 88.9, "gamma": 74.87}, "sites": [["Ca", "1a", 0, 0, 0], ["Fe", "2i", 0.1346, 0.2783, 0.4708], ["Fe", "2i", 0.4293, 0.3232, 0.9602], ["P", "2i", 0.1369, 0.6473, 0.201], ["P", "2i", 0.295, 0.8596, 0.6846], ["O", "2i", 0.0643, 0.5711, 0.3702], ["O", "2i", 0.0835, 0.757, 0.6845], ["O", "2i", 0.1101, 0.275, 0.9029], ["O", "2i", 0.1873, 0.0559, 0.6081], ["O", "2i", 0.2677, 0.8012, 0.198], ["O", "2i", 0.3292, 0.5018, 0.1247], ["O", "2i", 0.3574, 0.8613, 0.8602], ["O", "2i", 0.4753, 0.2392, 0.4044]], "relaxed_in": "r²SCAN+U (U = 2.5 eV on Fe)", "starting_structure": "a calculated one from the Materials Project"}, "ground_state": {"method": "r²SCAN+U", "program": "dft", "energy_above_hull_meV_per_atom": 71, "band_gap_eV": 1.13, "magnetic_order": "antiferromagnetic"}, "notes_on_the_results": {"notes": ["The remaining notes are on the crystal's structure and ground state.", "The crystal's relaxation began in space group P1 with 25 atoms in the primitive cell, and ended within 0.03 Å of the higher symmetry of space group P-1."]}, "run_times": {"this_property": ["HSE06 single point with band energies (50 atoms, 16 k-points, bands at 4 k-points, spin-polarised): 3.0 min on 32 vCPUs (Intel Xeon)."]}}